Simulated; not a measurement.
{"formula": "MoO3", "space_group": "Pnma", "property": "effective masses", "method": {"name": "r²SCAN+rVV10 without spin–orbit coupling or phonons, as the bare bands' conductivity masses, averaged over each edge's carriers at 300 K", "program": "The DFT code and BoltzTraP2 26.3.1", "known_error": "In our tests against HSE06 with spin–orbit coupling, r²SCAN's mean masses were 8% off for the electrons of 12 semiconductors and 13% off for the holes of nine, which were mostly too light."}, "notes": ["The layers lie in the bc plane.", "A carrier's mass is the harmonic mean over directions.", "The distance to the next band is the least at one k-point, among the states within 0.1 eV of the edge.", "Values are capped at 50 mₑ. A heavier mass is only rough, and the interpolation's noise can make it far too light.", "Coordinates of k are in the reciprocal axes of the conventional cell.", "The remaining notes are on the crystal's structure and ground state.", "A real form can lie above another if it is made at high pressure or temperature. DFT can also misrank two forms, as r²SCAN puts rutile above anatase, and hcp Co above bcc.", "The gap in r²SCAN+rVV10 is typically 20 to 30% too narrow, by our tests."], "caution": "The crystal's structure or ground state is in some doubt; see the notes after the results.", "values": {"electron_mass_mₑ": 1.1, "electron_masses_by_direction_mₑ": {"along c": 0.61, "along b": 0.92, "along a": "over 50"}, "electron_mass_within_layers_mₑ": 0.73, "electron_density_of_states_mass_mₑ": 2.6, "effective_density_of_conduction_states_at_300_K_per_cm3": 1.1e+20, "conduction_bottom_at": "Γ", "distance_to_the_next_conduction_band_eV": 0.0, "hole_mass_mₑ": 1.7, "hole_masses_by_direction_mₑ": {"along c": 0.91, "along b": 1.8, "along a": 16}, "hole_mass_within_layers_mₑ": 1.2, "hole_density_of_states_mass_mₑ": 3.9, "effective_density_of_valence_states_at_300_K_per_cm3": 1.9e+20, "valence_top_at": "zone-boundary point k = (0, 0.5, 0.5)", "distance_to_the_next_valence_band_eV": 0.0}, "structure": {"cell": {"a": 13.766, "b": 3.677, "c": 3.907}, "sites": [["Mo", "4c", 0.105, 0.25, 0.0779], ["O", "4c", 0.0889, 0.25, 0.5205], ["O", "4c", 0.2256, 0.25, 0.0345], ["O", "4c", 0.4338, 0.25, 0.4999]], "relaxed_in": "r²SCAN+rVV10", "starting_structure": "a measured one from the Crystallography Open Database"}, "ground_state": {"method": "r²SCAN+rVV10", "program": "dft", "energy_above_hull_meV_per_atom": 24, "magnetic_order": "none"}, "notes_on_the_results": {"notes": ["Electrons, whose edge lies at Γ: 0.61 mₑ along c, 0.92 along b and 160 along a, with a harmonic mean of 1.10. Within the layers the mass runs from 0.61 mₑ along c to 0.92 along b, with a harmonic mean of 0.73. Their density-of-states mass, with all bands and valleys, is 2.62 mₑ. At the edge's own wavevector, the next band lies 0.01 eV higher. Among the states within 0.1 eV of the edge, that vertical distance falls to zero.", "Two bands meet at the valence top.", "The remaining notes are on the crystal's structure and ground state.", "The crystal lies 24 meV per atom above another structure of this formula, in space group P2_1/c."]}, "run_times": {"this_property": ["r²SCAN+rVV10 single point with band energies, 5 runs (16 atoms, 50 k-points): from 8 s (bands at 66 k-points) to 16 s (bands at 238 k-points) on 16 vCPUs, summing to 60 s.", "BoltzTraP2, band interpolation and Boltzmann transport (16 atoms, 12 bands, 511 irreducible k-points): 6 s on 4 vCPUs (Intel Xeon).", "Together these used 16 vCPU-minutes."]}}